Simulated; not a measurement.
{"formula": "NbIr", "space_group": "P4/mmm", "property": "relaxed structure and ground state", "method": {"name": "MS2", "program": "VASP 6.6.1", "in_general": "The crystal is relaxed with density functional theory in VASP, a plane-wave PAW code, using MS2, a meta-GGA functional, with spin. DFT starts from a learned potential's guess (PET-MAD or PET-OMat) where that lies near the starting structure, and from the starting structure too where the guess goes far. A few collinear magnetic orders are tried wherever a moment survives, and the relaxation keeps the starting symmetry unless such an order lowers it. All this is at 0 K, for perfectly ordered crystals, without zero-point energy, spin–orbit coupling, a Hubbard U or long-range dispersion forces. VASP gives the energies, forces and stresses, and our own optimiser moves the atoms and the cell, with the stress corrected for the finite cutoff. In our tests, runs on one structure settled in states up to 0.17 eV per atom apart, and volumes were up to 8% too small."}, "values": {"volume_Å3_per_atom": 15.6, "density_g_per_cm3": 15.18, "formation_energy_eV_per_atom": -0.544, "band_gap_eV": 0.0, "magnetic_order": "none"}, "structure": {"cell": {"a": 2.844, "c": 3.857}, "sites": [["Nb", "1a", 0, 0, 0], ["Ir", "1d", 0.5, 0.5, 0.5]], "relaxed_in": "MS2", "starting_structure": "a measured one from the Crystallography Open Database", "before_relaxation": {"space_group": "P4/mmm", "cell": {"a": 2.848, "c": 3.863}, "sites": [["Nb", "1a", 0, 0, 0], ["Ir", "1d", 0.5, 0.5, 0.5]]}}, "measured": ["Measured at an unlisted temperature: a = 2.848 Å and c = 3.863 Å (Giessen and Grant, Acta Crystallographica, 1964; COD 2310164). The relaxed volume is 0.4% smaller."], "notes_on_the_results": {"notes": ["Relaxed NbIr: space group P4/mmm, 2 atoms in the primitive cell, 15.60 Å³ per atom, 15.18 g/cm³", "Neighbours: Nb has 8 Ir at 2.79 Å and 4 Nb at 2.84 Å [cuboctahedron]. Ir has 8 Nb at 2.79 Å and 4 Ir at 2.84 Å [cuboctahedron].", "Formation energy: −0.544 eV per atom, from bcc Nb (space group Im-3m) and fcc Ir (space group Fm-3m).", "Magnetism: no moments. No lower state came from starting with parallel or opposed spins.", "Band gap (MS2): none, so it is a metal. The density of states at the Fermi level, averaged over about 0.1 eV, is 0.77 per eV per atom."]}, "run_times": {"this_calculation": ["VASP, MS2 single point, 12 runs (light settings): from 24 s (2 atoms, 150 k-points, spin-polarised) to 4.6 min (4 atoms, 686 k-points, spin-polarised) on 4 vCPUs (AMD EPYC), summing to 20 min.", "The learned potential PET-OMat, finite-difference Hessian to precondition DFT's relaxation, 2 runs (2 atoms): 11 to 15 s each on 4 vCPUs.", "VASP, MS2 relaxation (2 atoms, 1,372 k-points, 4 steps): 2.8 min on 4 vCPUs (AMD EPYC).", "VASP, MS2 relaxation (2 atoms, 3,380 k-points, 3 steps): 1.9 min on 16 vCPUs (AMD EPYC).", "VASP, MS2 single point with band energies (2 atoms, 1,372 k-points, bands at 326 k-points): 2.0 min on 4 vCPUs (AMD EPYC).", "Together these used 2.2 vCPU-hours."]}}